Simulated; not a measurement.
{"series": "A molecule breaks one of its bonds on a bare surface (the etchant: CH₂F₂)", "what_changes": "the surface and its site", "about": "These values are gathered from the members' own records, and the series may have further members that aren't given here. A pair of members is compared in the methods that have both. The methods disagree on it if two put it in opposite orders, each by more than any stated margin, and it's otherwise too close to tell if one is within that margin. Signs are counted likewise. A percentage is null where the mean size is within the margin. Agreement between methods doesn't show that they're right.", "quantities": [{"quantity": "the barrier from the lowest earlier minimum on the surface to the saddle, in eV", "methods_and_checks": ["Plane-wave PAW DFT on slabs in the DFT code, with no zero-point terms. A learned potential proposed the structures, r²SCAN+rVV10 converged them, and any other method is a single point on those. This sort of step hasn't been checked against measurements. Where 17 saddles from the same search were set against experiments, mostly for small molecules on silicon and metals, r²SCAN+rVV10's energy from the gas was off by 0.38 eV on average (70% of their mean size), and too low in 16. RPBE has no dispersion term, so can put a state that dispersion binds, as it does a large adsorbed molecule, far too high. The methods' agreement is therefore also counted without it."], "members": [{"member": "bare 4H-SiC(11-20)", "note": "Its own record lists a doubt. ", "r²SCAN+rVV10": 0.44, "HSE06-D3(BJ)": 0.67, "rev-vdW-DF2": 0.38, "RPBE": 0.43}, {"member": "bare GaP(110)", "r²SCAN+rVV10": 0.83, "HSE06-D3(BJ)": 1.02, "rev-vdW-DF2": 0.84, "RPBE": 1.07, "ωB97M-V": 1.11}, {"member": "bare InP(110)", "r²SCAN+rVV10": 0.86, "HSE06-D3(BJ)": 1.07, "rev-vdW-DF2": 0.85, "RPBE": 1.07, "ωB97M-V": 1.14}, {"member": "bare NiO(100)", "note": "Its own record lists a doubt.", "r²SCAN+rVV10": 2.21, "HSE06-D3(BJ)": 2.62, "rev-vdW-DF2": 1.95, "RPBE": 2.13}, {"member": "bare Si(111), with adatoms and rest atoms (2×2)", "note": "Its own record lists a doubt.", "r²SCAN+rVV10": 0.73, "HSE06-D3(BJ)": 0.82, "rev-vdW-DF2": 0.75, "RPBE": 0.82}, {"member": "bare amorphous HfO₂", "note": "Its own record lists a doubt.", "r²SCAN+rVV10": 0.67, "HSE06-D3(BJ)": 0.82, "rev-vdW-DF2": 0.65, "RPBE": 0.89, "ωB97M-V": 0.79}, {"member": "bare anatase TiO₂(001)", "note": "Its own record lists a doubt.", "r²SCAN+rVV10": 0.7, "HSE06-D3(BJ)": 0.66, "rev-vdW-DF2": 0.67, "RPBE": 0.59, "ωB97M-V": 0.76}, {"member": "bare monoclinic HfO₂(-111)", "r²SCAN+rVV10": 1.29, "HSE06-D3(BJ)": 1.39, "rev-vdW-DF2": 1.17, "RPBE": 1.14, "ωB97M-V": 1.45}, {"member": "bare monoclinic HfO₂(001)", "note": "Its own record lists a doubt. By intermediate 2, before the gas splits, the slab's own bonds have changed (Hf87–O92 formed, and Hf85–O92 parted). That is one of the two moves that lead to a lower form of the slab, though in r²SCAN+rVV10 it costs 0.1 to 0.2 eV by itself. The highest saddle comes before the splitting's own, which lies at -0.44 eV in r²SCAN+rVV10. The barrier counts from after the slab's change. At saddle 2 O92–C97 is 2.02 Å and the angle O92–C97–F100 is 168°, so O92 attacks from behind the bond. ", "r²SCAN+rVV10": 0.68, "HSE06-D3(BJ)": 0.89, "rev-vdW-DF2": 0.73, "RPBE": 1.15, "ωB97M-V": 0.83}, {"member": "bare monoclinic WO₃(001)", "note": "Its own record lists a doubt.", "r²SCAN+rVV10": 1.38, "HSE06-D3(BJ)": 1.83, "rev-vdW-DF2": 1.33, "RPBE": 1.62, "ωB97M-V": 1.58}, {"member": "bare monoclinic ZrO₂(001)", "note": "Its own record lists a doubt. By intermediate 1, before the gas splits, the slab's own bonds have changed (Zr87–O92 formed, and Zr85–O92 parted). That is one of the two moves that lead to a lower form of the slab, though in r²SCAN+rVV10 it costs 0.1 to 0.2 eV by itself. The highest saddle comes before the splitting's own, which lies at -0.35 eV in r²SCAN+rVV10. The barrier counts from after the slab's change. At saddle 2 O92–C97 is 2.01 Å and the angle O92–C97–F100 is 168°, so O92 attacks from behind the bond. ", "r²SCAN+rVV10": 0.7, "HSE06-D3(BJ)": 0.9, "rev-vdW-DF2": 0.73, "RPBE": 1.13, "ωB97M-V": 0.86}, {"member": "bare rutile TiO₂(110)", "note": "Its own record lists a doubt.", "r²SCAN+rVV10": 1.54, "HSE06-D3(BJ)": 1.65, "rev-vdW-DF2": 1.43, "RPBE": 1.5, "ωB97M-V": 1.68}, {"member": "bare tetragonal SrTiO₃(001), SrO-ended", "note": "Its own record lists a doubt.", "r²SCAN+rVV10": 1.87, "HSE06-D3(BJ)": 2.16, "rev-vdW-DF2": 1.74, "RPBE": 1.93, "ωB97M-V": 2.13}, {"member": "bare tetragonal SrTiO₃(001), TiO₂-ended", "note": "Its own record lists a doubt.", "r²SCAN+rVV10": 1.32, "HSE06-D3(BJ)": 1.49, "rev-vdW-DF2": 1.19, "RPBE": 1.27, "ωB97M-V": 1.49}, {"member": "bare zinc-blende ZnS(110)", "r²SCAN+rVV10": 1.29, "HSE06-D3(BJ)": 1.5, "rev-vdW-DF2": 1.24, "RPBE": 1.47, "ωB97M-V": 1.56}], "agreement": {"margin": 0.03, "all methods but RPBE": {"on_each_member's_sign": {"agree": 15, "disagree": 0}, "on_each_pair's_order": {"agree": 88, "disagree": 2, "too_close_to_tell": 15}}, "all methods": {"on_each_member's_sign": {"agree": 15, "disagree": 0}, "on_each_pair's_order": {"agree": 81, "disagree": 7, "too_close_to_tell": 17}}, "HSE06-D3(BJ) against r²SCAN+rVV10": {"on_each_member's_sign": {"agree": 15, "disagree": 0}, "on_each_pair's_order": {"agree": 89, "disagree": 2, "too_close_to_tell": 14}, "mean_difference": 0.199, "mean_absolute_difference_as_percent_of_the_mean_size": 18.5, "mean_absolute_difference_in_changes_between_members_as_percent_of_their_mean_size": 23.5}, "rev-vdW-DF2 against r²SCAN+rVV10": {"on_each_member's_sign": {"agree": 15, "disagree": 0}, "on_each_pair's_order": {"agree": 92, "disagree": 0, "too_close_to_tell": 13}, "mean_difference": -0.0573, "mean_absolute_difference_as_percent_of_the_mean_size": 6.5, "mean_absolute_difference_in_changes_between_members_as_percent_of_their_mean_size": 16.0}, "ωB97M-V against r²SCAN+rVV10": {"on_each_member's_sign": {"agree": 12, "disagree": 0}, "on_each_pair's_order": {"agree": 55, "disagree": 0, "too_close_to_tell": 11}, "mean_difference": 0.188, "mean_absolute_difference_as_percent_of_the_mean_size": 17.1, "mean_absolute_difference_in_changes_between_members_as_percent_of_their_mean_size": 17.8}, "RPBE against r²SCAN+rVV10": {"on_each_member's_sign": {"agree": 15, "disagree": 0}, "on_each_pair's_order": {"agree": 83, "disagree": 7, "too_close_to_tell": 15}, "mean_difference": 0.113, "mean_absolute_difference_as_percent_of_the_mean_size": 15.6, "mean_absolute_difference_in_changes_between_members_as_percent_of_their_mean_size": 38.9}}}, {"quantity": "the largest rise on the whole way from the reactants to the products, any desorption included, in eV", "methods_and_checks": ["Plane-wave PAW DFT on slabs in the DFT code, with no zero-point terms. A learned potential proposed the structures, r²SCAN+rVV10 converged them, and any other method is a single point on those. This sort of step hasn't been checked against measurements. Where 17 saddles from the same search were set against experiments, mostly for small molecules on silicon and metals, r²SCAN+rVV10's energy from the gas was off by 0.38 eV on average (70% of their mean size), and too low in 16. RPBE has no dispersion term, so can put a state that dispersion binds, as it does a large adsorbed molecule, far too high. The methods' agreement is therefore also counted without it."], "members": [{"member": "bare 4H-SiC(11-20)", "note": "Its own record lists a doubt. ", "r²SCAN+rVV10": 0.44, "HSE06-D3(BJ)": 0.67, "rev-vdW-DF2": 0.38, "RPBE": 0.47}, {"member": "bare GaP(110)", "r²SCAN+rVV10": 0.83, "HSE06-D3(BJ)": 1.02, "rev-vdW-DF2": 0.84, "RPBE": 1.18, "ωB97M-V": 1.11}, {"member": "bare InP(110)", "r²SCAN+rVV10": 0.86, "HSE06-D3(BJ)": 1.07, "rev-vdW-DF2": 0.85, "RPBE": 1.12, "ωB97M-V": 1.14}, {"member": "bare NiO(100)", "note": "Its own record lists a doubt.", "r²SCAN+rVV10": 2.21, "HSE06-D3(BJ)": 2.62, "rev-vdW-DF2": 1.95, "RPBE": 2.4}, {"member": "bare Si(111), with adatoms and rest atoms (2×2)", "note": "Its own record lists a doubt.", "r²SCAN+rVV10": 0.73, "HSE06-D3(BJ)": 0.82, "rev-vdW-DF2": 0.75, "RPBE": 0.9}, {"member": "bare amorphous HfO₂", "note": "Its own record lists a doubt.", "r²SCAN+rVV10": 0.67, "HSE06-D3(BJ)": 0.82, "rev-vdW-DF2": 0.65, "RPBE": 0.89, "ωB97M-V": 0.79}, {"member": "bare anatase TiO₂(001)", "note": "Its own record lists a doubt.", "r²SCAN+rVV10": 0.7, "HSE06-D3(BJ)": 0.66, "rev-vdW-DF2": 0.67, "RPBE": 0.77, "ωB97M-V": 0.76}, {"member": "bare monoclinic HfO₂(-111)", "r²SCAN+rVV10": 1.29, "HSE06-D3(BJ)": 1.39, "rev-vdW-DF2": 1.17, "RPBE": 1.22, "ωB97M-V": 1.45}, {"member": "bare monoclinic HfO₂(001)", "note": "Its own record lists a doubt. By intermediate 2, before the gas splits, the slab's own bonds have changed (Hf87–O92 formed, and Hf85–O92 parted). That is one of the two moves that lead to a lower form of the slab, though in r²SCAN+rVV10 it costs 0.1 to 0.2 eV by itself. The highest saddle comes before the splitting's own, which lies at -0.44 eV in r²SCAN+rVV10. At saddle 2 O92–C97 is 2.02 Å and the angle O92–C97–F100 is 168°, so O92 attacks from behind the bond. ", "r²SCAN+rVV10": 0.68, "HSE06-D3(BJ)": 0.89, "rev-vdW-DF2": 0.73, "RPBE": 1.15, "ωB97M-V": 0.83}, {"member": "bare monoclinic WO₃(001)", "note": "Its own record lists a doubt.", "r²SCAN+rVV10": 1.38, "HSE06-D3(BJ)": 1.83, "rev-vdW-DF2": 1.33, "RPBE": 1.76, "ωB97M-V": 1.58}, {"member": "bare monoclinic ZrO₂(001)", "note": "Its own record lists a doubt. By intermediate 1, before the gas splits, the slab's own bonds have changed (Zr87–O92 formed, and Zr85–O92 parted). That is one of the two moves that lead to a lower form of the slab, though in r²SCAN+rVV10 it costs 0.1 to 0.2 eV by itself. The highest saddle comes before the splitting's own, which lies at -0.35 eV in r²SCAN+rVV10. At saddle 2 O92–C97 is 2.01 Å and the angle O92–C97–F100 is 168°, so O92 attacks from behind the bond. ", "r²SCAN+rVV10": 0.7, "HSE06-D3(BJ)": 0.9, "rev-vdW-DF2": 0.73, "RPBE": 1.13, "ωB97M-V": 0.86}, {"member": "bare rutile TiO₂(110)", "note": "Its own record lists a doubt.", "r²SCAN+rVV10": 1.54, "HSE06-D3(BJ)": 1.65, "rev-vdW-DF2": 1.43, "RPBE": 1.64, "ωB97M-V": 1.68}, {"member": "bare tetragonal SrTiO₃(001), SrO-ended", "note": "Its own record lists a doubt.", "r²SCAN+rVV10": 1.87, "HSE06-D3(BJ)": 2.16, "rev-vdW-DF2": 1.74, "RPBE": 1.93, "ωB97M-V": 2.13}, {"member": "bare tetragonal SrTiO₃(001), TiO₂-ended", "note": "Its own record lists a doubt.", "r²SCAN+rVV10": 1.32, "HSE06-D3(BJ)": 1.49, "rev-vdW-DF2": 1.19, "RPBE": 1.38, "ωB97M-V": 1.49}, {"member": "bare zinc-blende ZnS(110)", "r²SCAN+rVV10": 1.29, "HSE06-D3(BJ)": 1.5, "rev-vdW-DF2": 1.24, "RPBE": 1.56, "ωB97M-V": 1.56}], "agreement": {"margin": 0.03, "all methods but RPBE": {"on_each_member's_sign": {"agree": 15, "disagree": 0}, "on_each_pair's_order": {"agree": 88, "disagree": 2, "too_close_to_tell": 15}}, "all methods": {"on_each_member's_sign": {"agree": 15, "disagree": 0}, "on_each_pair's_order": {"agree": 85, "disagree": 3, "too_close_to_tell": 17}}, "HSE06-D3(BJ) against r²SCAN+rVV10": {"on_each_member's_sign": {"agree": 15, "disagree": 0}, "on_each_pair's_order": {"agree": 89, "disagree": 2, "too_close_to_tell": 14}, "mean_difference": 0.199, "mean_absolute_difference_as_percent_of_the_mean_size": 18.5, "mean_absolute_difference_in_changes_between_members_as_percent_of_their_mean_size": 23.5}, "rev-vdW-DF2 against r²SCAN+rVV10": {"on_each_member's_sign": {"agree": 15, "disagree": 0}, "on_each_pair's_order": {"agree": 92, "disagree": 0, "too_close_to_tell": 13}, "mean_difference": -0.0573, "mean_absolute_difference_as_percent_of_the_mean_size": 6.5, "mean_absolute_difference_in_changes_between_members_as_percent_of_their_mean_size": 16.0}, "ωB97M-V against r²SCAN+rVV10": {"on_each_member's_sign": {"agree": 12, "disagree": 0}, "on_each_pair's_order": {"agree": 55, "disagree": 0, "too_close_to_tell": 11}, "mean_difference": 0.188, "mean_absolute_difference_as_percent_of_the_mean_size": 17.1, "mean_absolute_difference_in_changes_between_members_as_percent_of_their_mean_size": 17.8}, "RPBE against r²SCAN+rVV10": {"on_each_member's_sign": {"agree": 15, "disagree": 0}, "on_each_pair's_order": {"agree": 87, "disagree": 2, "too_close_to_tell": 16}, "mean_difference": 0.199, "mean_absolute_difference_as_percent_of_the_mean_size": 19.0, "mean_absolute_difference_in_changes_between_members_as_percent_of_their_mean_size": 33.0}}}, {"quantity": "the saddle's energy from the gas, in eV", "methods_and_checks": ["Plane-wave PAW DFT on slabs in the DFT code, with no zero-point terms. A learned potential proposed the structures, r²SCAN+rVV10 converged them, and any other method is a single point on those. This sort of step hasn't been checked against measurements. Where 17 saddles from the same search were set against experiments, mostly for small molecules on silicon and metals, r²SCAN+rVV10's energy from the gas was off by 0.38 eV on average (70% of their mean size), and too low in 16. RPBE has no dispersion term, so can put a state that dispersion binds, as it does a large adsorbed molecule, far too high. The methods' agreement is therefore also counted without it."], "members": [{"member": "bare 4H-SiC(11-20)", "note": "Its own record lists a doubt. ", "r²SCAN+rVV10": -0.18, "HSE06-D3(BJ)": 0.1, "rev-vdW-DF2": -0.11, "RPBE": 0.47}, {"member": "bare GaP(110)", "r²SCAN+rVV10": 0.42, "HSE06-D3(BJ)": 0.67, "rev-vdW-DF2": 0.54, "RPBE": 1.18, "ωB97M-V": 0.69}, {"member": "bare InP(110)", "r²SCAN+rVV10": 0.45, "HSE06-D3(BJ)": 0.71, "rev-vdW-DF2": 0.55, "RPBE": 1.12, "ωB97M-V": 0.71}, {"member": "bare NiO(100)", "note": "Its own record lists a doubt.", "r²SCAN+rVV10": 1.71, "HSE06-D3(BJ)": 2.31, "rev-vdW-DF2": 1.65, "RPBE": 2.4}, {"member": "bare Si(111), with adatoms and rest atoms (2×2)", "note": "Its own record lists a doubt.", "r²SCAN+rVV10": 0.45, "HSE06-D3(BJ)": 0.56, "rev-vdW-DF2": 0.5, "RPBE": 0.9}, {"member": "bare amorphous HfO₂", "note": "Its own record lists a doubt.", "r²SCAN+rVV10": -0.3, "HSE06-D3(BJ)": -0.03, "rev-vdW-DF2": -0.14, "RPBE": 0.63, "ωB97M-V": -0.19}, {"member": "bare anatase TiO₂(001)", "note": "Its own record lists a doubt.", "r²SCAN+rVV10": -0.02, "HSE06-D3(BJ)": 0.09, "rev-vdW-DF2": 0.18, "RPBE": 0.77, "ωB97M-V": 0.06}, {"member": "bare monoclinic HfO₂(-111)", "r²SCAN+rVV10": 0.42, "HSE06-D3(BJ)": 0.7, "rev-vdW-DF2": 0.52, "RPBE": 1.22, "ωB97M-V": 0.56}, {"member": "bare monoclinic HfO₂(001)", "note": "Its own record lists a doubt. Its saddle is very loose, or another motion's. By intermediate 2, before the gas splits, the slab's own bonds have changed (Hf87–O92 formed, and Hf85–O92 parted). That is one of the two moves that lead to a lower form of the slab, though in r²SCAN+rVV10 it costs 0.1 to 0.2 eV by itself. The highest saddle comes before the splitting's own, which lies at -0.44 eV in r²SCAN+rVV10. At saddle 2 O92–C97 is 2.02 Å and the angle O92–C97–F100 is 168°, so O92 attacks from behind the bond. ", "r²SCAN+rVV10": -0.31, "HSE06-D3(BJ)": -0.1, "rev-vdW-DF2": -0.07, "RPBE": 1.0, "ωB97M-V": -0.22}, {"member": "bare monoclinic WO₃(001)", "note": "Its own record lists a doubt.", "r²SCAN+rVV10": 0.74, "HSE06-D3(BJ)": 1.35, "rev-vdW-DF2": 0.87, "RPBE": 1.76, "ωB97M-V": 0.97}, {"member": "bare monoclinic ZrO₂(001)", "note": "Its own record lists a doubt. Its saddle is very loose, or another motion's. By intermediate 1, before the gas splits, the slab's own bonds have changed (Zr87–O92 formed, and Zr85–O92 parted). That is one of the two moves that lead to a lower form of the slab, though in r²SCAN+rVV10 it costs 0.1 to 0.2 eV by itself. The highest saddle comes before the splitting's own, which lies at -0.35 eV in r²SCAN+rVV10. At saddle 2 O92–C97 is 2.01 Å and the angle O92–C97–F100 is 168°, so O92 attacks from behind the bond. ", "r²SCAN+rVV10": -0.25, "HSE06-D3(BJ)": -0.13, "rev-vdW-DF2": -0.08, "RPBE": 0.99, "ωB97M-V": -0.23}, {"member": "bare rutile TiO₂(110)", "note": "Its own record lists a doubt.", "r²SCAN+rVV10": 0.72, "HSE06-D3(BJ)": 0.99, "rev-vdW-DF2": 0.82, "RPBE": 1.64, "ωB97M-V": 0.87}, {"member": "bare tetragonal SrTiO₃(001), SrO-ended", "note": "Its own record lists a doubt.", "r²SCAN+rVV10": 1.32, "HSE06-D3(BJ)": 1.63, "rev-vdW-DF2": 1.27, "RPBE": 1.85, "ωB97M-V": 1.59}, {"member": "bare tetragonal SrTiO₃(001), TiO₂-ended", "note": "Its own record lists a doubt.", "r²SCAN+rVV10": 0.63, "HSE06-D3(BJ)": 0.92, "rev-vdW-DF2": 0.68, "RPBE": 1.38, "ωB97M-V": 0.81}, {"member": "bare zinc-blende ZnS(110)", "r²SCAN+rVV10": 0.87, "HSE06-D3(BJ)": 1.15, "rev-vdW-DF2": 0.94, "RPBE": 1.56, "ωB97M-V": 1.15}], "agreement": {"margin": 0.03, "all methods but RPBE": {"on_each_member's_sign": {"agree": 12, "disagree": 1, "too_close_to_tell": 2}, "on_each_pair's_order": {"agree": 90, "disagree": 4, "too_close_to_tell": 11}}, "all methods": {"on_each_member's_sign": {"agree": 10, "disagree": 4, "too_close_to_tell": 1}, "on_each_pair's_order": {"agree": 85, "disagree": 14, "too_close_to_tell": 6}}, "HSE06-D3(BJ) against r²SCAN+rVV10": {"on_each_member's_sign": {"agree": 12, "disagree": 1, "too_close_to_tell": 2}, "on_each_pair's_order": {"agree": 93, "disagree": 2, "too_close_to_tell": 10}, "mean_difference": 0.283, "mean_absolute_difference_as_percent_of_the_mean_size": 48.4, "mean_absolute_difference_in_changes_between_members_as_percent_of_their_mean_size": 21.9}, "rev-vdW-DF2 against r²SCAN+rVV10": {"on_each_member's_sign": {"agree": 14, "disagree": 0, "too_close_to_tell": 1}, "on_each_pair's_order": {"agree": 93, "disagree": 1, "too_close_to_tell": 11}, "mean_difference": 0.0967, "mean_absolute_difference_as_percent_of_the_mean_size": 19.0, "mean_absolute_difference_in_changes_between_members_as_percent_of_their_mean_size": 13.7}, "ωB97M-V against r²SCAN+rVV10": {"on_each_member's_sign": {"agree": 11, "disagree": 0, "too_close_to_tell": 1}, "on_each_pair's_order": {"agree": 59, "disagree": 1, "too_close_to_tell": 6}, "mean_difference": 0.173, "mean_absolute_difference_as_percent_of_the_mean_size": 32.2, "mean_absolute_difference_in_changes_between_members_as_percent_of_their_mean_size": 17.3}, "RPBE against r²SCAN+rVV10": {"on_each_member's_sign": {"agree": 10, "disagree": 4, "too_close_to_tell": 1}, "on_each_pair's_order": {"agree": 87, "disagree": 9, "too_close_to_tell": 9}, "mean_difference": 0.813, "mean_absolute_difference_as_percent_of_the_mean_size": 138.8, "mean_absolute_difference_in_changes_between_members_as_percent_of_their_mean_size": 39.4}}}, {"quantity": "the adsorption energy, in eV", "methods_and_checks": ["Plane-wave PAW DFT on slabs in the DFT code, with no zero-point terms. A learned potential proposed the structures, r²SCAN+rVV10 converged them, and any other method is a single point on those. This sort of step hasn't been checked against measurements. Where 17 saddles from the same search were set against experiments, mostly for small molecules on silicon and metals, r²SCAN+rVV10's energy from the gas was off by 0.38 eV on average (70% of their mean size), and too low in 16. RPBE has no dispersion term, so can put a state that dispersion binds, as it does a large adsorbed molecule, far too high. The methods' agreement is therefore also counted without it."], "members": [{"member": "bare 4H-SiC(11-20)", "note": "Its own record lists a doubt. ", "r²SCAN+rVV10": -0.62, "HSE06-D3(BJ)": -0.57, "rev-vdW-DF2": -0.49, "RPBE": 0.04}, {"member": "bare GaP(110)", "r²SCAN+rVV10": -0.41, "HSE06-D3(BJ)": -0.35, "rev-vdW-DF2": -0.3, "RPBE": 0.1, "ωB97M-V": -0.42}, {"member": "bare InP(110)", "r²SCAN+rVV10": -0.42, "HSE06-D3(BJ)": -0.36, "rev-vdW-DF2": -0.3, "RPBE": 0.04, "ωB97M-V": -0.43}, {"member": "bare NiO(100)", "note": "Its own record lists a doubt.", "r²SCAN+rVV10": -0.51, "HSE06-D3(BJ)": -0.31, "rev-vdW-DF2": -0.3, "RPBE": 0.28}, {"member": "bare Si(111), with adatoms and rest atoms (2×2)", "note": "Its own record lists a doubt.", "r²SCAN+rVV10": -0.29, "HSE06-D3(BJ)": -0.26, "rev-vdW-DF2": -0.25, "RPBE": 0.08}, {"member": "bare amorphous HfO₂", "note": "Its own record lists a doubt.", "r²SCAN+rVV10": -0.96, "HSE06-D3(BJ)": -0.85, "rev-vdW-DF2": -0.79, "RPBE": -0.25, "ωB97M-V": -0.98}, {"member": "bare anatase TiO₂(001)", "note": "Its own record lists a doubt.", "r²SCAN+rVV10": -0.73, "HSE06-D3(BJ)": -0.57, "rev-vdW-DF2": -0.49, "RPBE": 0.18, "ωB97M-V": -0.7}, {"member": "bare monoclinic HfO₂(-111)", "r²SCAN+rVV10": -0.88, "HSE06-D3(BJ)": -0.69, "rev-vdW-DF2": -0.65, "RPBE": 0.08, "ωB97M-V": -0.88}, {"member": "bare monoclinic HfO₂(001)", "note": "Its own record lists a doubt. In intermediate 2 the slab's own bonds have already changed (Hf87–O92 formed, and Hf85–O92 parted), so this value includes that change. The lowest state found without it lies at -0.83 eV in r²SCAN+rVV10, against -1.12 eV.", "r²SCAN+rVV10": -1.12, "HSE06-D3(BJ)": -0.99, "rev-vdW-DF2": -0.8, "RPBE": -0.15, "ωB97M-V": -1.05}, {"member": "bare monoclinic WO₃(001)", "note": "Its own record lists a doubt.", "r²SCAN+rVV10": -0.64, "HSE06-D3(BJ)": -0.49, "rev-vdW-DF2": -0.47, "RPBE": 0.14, "ωB97M-V": -0.61}, {"member": "bare monoclinic ZrO₂(001)", "note": "Its own record lists a doubt. In intermediate 1 the slab's own bonds have already changed (Zr87–O92 formed, and Zr85–O92 parted), so this value includes that change. The lowest state found without it lies at -0.76 eV in r²SCAN+rVV10, against -1.05 eV.", "r²SCAN+rVV10": -1.05, "HSE06-D3(BJ)": -1.03, "rev-vdW-DF2": -0.8, "RPBE": -0.14, "ωB97M-V": -1.09}, {"member": "bare rutile TiO₂(110)", "note": "Its own record lists a doubt.", "r²SCAN+rVV10": -0.82, "HSE06-D3(BJ)": -0.65, "rev-vdW-DF2": -0.61, "RPBE": 0.14, "ωB97M-V": -0.81}, {"member": "bare tetragonal SrTiO₃(001), SrO-ended", "note": "Its own record lists a doubt.", "r²SCAN+rVV10": -0.56, "HSE06-D3(BJ)": -0.54, "rev-vdW-DF2": -0.47, "RPBE": -0.08, "ωB97M-V": -0.54}, {"member": "bare tetragonal SrTiO₃(001), TiO₂-ended", "note": "Its own record lists a doubt.", "r²SCAN+rVV10": -0.69, "HSE06-D3(BJ)": -0.56, "rev-vdW-DF2": -0.51, "RPBE": 0.11, "ωB97M-V": -0.68}, {"member": "bare zinc-blende ZnS(110)", "r²SCAN+rVV10": -0.42, "HSE06-D3(BJ)": -0.35, "rev-vdW-DF2": -0.3, "RPBE": 0.1, "ωB97M-V": -0.41}], "agreement": {"margin": 0.03, "all methods but RPBE": {"on_each_member's_sign": {"agree": 15, "disagree": 0}, "on_each_pair's_order": {"agree": 87, "disagree": 5, "too_close_to_tell": 13}}, "all methods": {"on_each_member's_sign": {"agree": 4, "disagree": 11}, "on_each_pair's_order": {"agree": 55, "disagree": 33, "too_close_to_tell": 17}}, "HSE06-D3(BJ) against r²SCAN+rVV10": {"on_each_member's_sign": {"agree": 15, "disagree": 0}, "on_each_pair's_order": {"agree": 90, "disagree": 5, "too_close_to_tell": 10}, "mean_difference": 0.103, "mean_absolute_difference_as_percent_of_the_mean_size": 15.3, "mean_absolute_difference_in_changes_between_members_as_percent_of_their_mean_size": 25.0}, "rev-vdW-DF2 against r²SCAN+rVV10": {"on_each_member's_sign": {"agree": 15, "disagree": 0}, "on_each_pair's_order": {"agree": 88, "disagree": 0, "too_close_to_tell": 17}, "mean_difference": 0.173, "mean_absolute_difference_as_percent_of_the_mean_size": 25.6, "mean_absolute_difference_in_changes_between_members_as_percent_of_their_mean_size": 28.7}, "ωB97M-V against r²SCAN+rVV10": {"on_each_member's_sign": {"agree": 12, "disagree": 0}, "on_each_pair's_order": {"agree": 61, "disagree": 1, "too_close_to_tell": 4}, "mean_difference": 0.00833, "mean_absolute_difference_as_percent_of_the_mean_size": 3.0, "mean_absolute_difference_in_changes_between_members_as_percent_of_their_mean_size": 10.9}, "RPBE against r²SCAN+rVV10": {"on_each_member's_sign": {"agree": 4, "disagree": 11}, "on_each_pair's_order": {"agree": 55, "disagree": 32, "too_close_to_tell": 18}, "mean_difference": 0.719, "mean_absolute_difference_as_percent_of_the_mean_size": 106.6, "mean_absolute_difference_in_changes_between_members_as_percent_of_their_mean_size": 82.0}}}, {"quantity": "the reaction energy, in eV", "methods_and_checks": ["Plane-wave PAW DFT on slabs in the DFT code, with no zero-point terms. A learned potential proposed the structures, r²SCAN+rVV10 converged them, and any other method is a single point on those. This sort of step hasn't been checked against measurements. Where 17 saddles from the same search were set against experiments, mostly for small molecules on silicon and metals, r²SCAN+rVV10's energy from the gas was off by 0.38 eV on average (70% of their mean size), and too low in 16. RPBE has no dispersion term, so can put a state that dispersion binds, as it does a large adsorbed molecule, far too high. The methods' agreement is therefore also counted without it. A member's note names its product. In a plain one just one of the gas's bonds has parted, no halogen has taken the site of one of the surface's anions, and no two of those have bonded. A product that has reacted further can lie far lower, and so doesn't compare with plain ones."], "members": [{"member": "bare 4H-SiC(11-20)", "note": "Its own record lists a doubt. Its path ends as CH₂ (on 1 Si) + 2 F (each on 1 Si). It's to the lowest product found, which is at another bond or site than the path. The path's own is -3.78 eV in r²SCAN+rVV10. The lowest product found with no other bond of the gas parted is CH₂F (on 1 C) + F (on 1 Si). At another site the product's fragments didn't hold, but parted further as DFT relaxed them, for a reaction energy of -4.62 eV in r²SCAN+rVV10.", "r²SCAN+rVV10": -3.96, "HSE06-D3(BJ)": -3.89, "rev-vdW-DF2": -3.73, "RPBE": -2.99}, {"member": "bare GaP(110)", "note": "Its path ends as CH₂F (on 1 P) + F (on 1 Ga). It's to the lowest product found, which is at another bond or site than the path. The path's own is -1.33 eV in r²SCAN+rVV10. The lowest product found with no other bond of the gas parted is another form of CH₂F (on 1 P) + F (on 1 Ga).", "r²SCAN+rVV10": -1.58, "HSE06-D3(BJ)": -1.47, "rev-vdW-DF2": -1.39, "RPBE": -0.86, "ωB97M-V": -1.55}, {"member": "bare InP(110)", "note": "Its path ends as CH₂F (on 1 P) + F (on 1 In). It's to the lowest product found, which is at another bond or site than the path. The path's own is -1.10 eV in r²SCAN+rVV10. The lowest product found with no other bond of the gas parted is another form of CH₂F (on 1 P) + F (on 1 In).", "r²SCAN+rVV10": -1.25, "HSE06-D3(BJ)": -1.15, "rev-vdW-DF2": -1.1, "RPBE": -0.66, "ωB97M-V": -1.26}, {"member": "bare NiO(100)", "note": "Its own record lists a doubt. Its path ends as CH₂F (on 1 Ni and 1 O) + F (on 1 Ni). It's to the lowest product found, which is at another bond or site than the path. The path's own is -0.40 eV in r²SCAN+rVV10. The lowest product found with no other bond of the gas parted is another form of CH₂F (on 1 Ni and 1 O) + F (on 1 Ni).", "r²SCAN+rVV10": -0.49, "HSE06-D3(BJ)": -0.27, "rev-vdW-DF2": -0.33, "RPBE": 0.37}, {"member": "bare Si(111), with adatoms and rest atoms (2×2)", "note": "Its own record lists a doubt. Its path ends as CH₂F (on 1 Si) + F (on 1 Si).", "r²SCAN+rVV10": -3.33, "HSE06-D3(BJ)": -3.3, "rev-vdW-DF2": -3.04, "RPBE": -2.66}, {"member": "bare amorphous HfO₂", "note": "Its own record lists a doubt. Its path ends as CH₂F (on 1 Hf and 1 O) + F (on 1 Hf). At another site the product's fragments didn't hold, but parted further as DFT relaxed them, for a reaction energy of -3.36 eV in r²SCAN+rVV10.", "r²SCAN+rVV10": -3.06, "HSE06-D3(BJ)": -2.96, "rev-vdW-DF2": -2.74, "RPBE": -2.0, "ωB97M-V": -3.1}, {"member": "bare anatase TiO₂(001)", "note": "Its own record lists a doubt. Its path ends as CH₂ (on 2 O) + 2 F (each on 1 Ti), with the surface's Ti91–O101 and Ti94–O104 parted. That has reacted further, for -4.45 eV in r²SCAN+rVV10, and the value is to the lowest product found that hasn't. The lowest product also has Ti91–O100 parted, which its energy includes. The lowest product found with no other bond of the gas parted is CH₂F (on 1 O and 1 Ti) + F (on 1 Ti).", "r²SCAN+rVV10": -2.91, "HSE06-D3(BJ)": -2.8, "rev-vdW-DF2": -2.55, "RPBE": -1.89, "ωB97M-V": -2.8}, {"member": "bare monoclinic HfO₂(-111)", "note": "Its path ends as CH₂F (on 1 Hf and 1 O) + F (on 1 Hf). It's to the lowest product found, which is at another bond or site than the path. The path's own is -2.30 eV in r²SCAN+rVV10. The lowest product found with no other bond of the gas parted is another form of CH₂F (on 1 Hf and 1 O) + F (on 1 Hf).", "r²SCAN+rVV10": -2.6, "HSE06-D3(BJ)": -2.36, "rev-vdW-DF2": -2.25, "RPBE": -1.31, "ωB97M-V": -2.56}, {"member": "bare monoclinic HfO₂(001)", "note": "Its own record lists a doubt. Its path ends as CH₂F (on 1 Hf and 1 O) + F (on 2 Hf), with the surface's Hf87–O92 formed, and Hf85–O92 parted.", "r²SCAN+rVV10": -3.64, "HSE06-D3(BJ)": -3.45, "rev-vdW-DF2": -3.12, "RPBE": -2.13, "ωB97M-V": -3.62}, {"member": "bare monoclinic WO₃(001)", "note": "Its own record lists a doubt. Its path ends as CH₂F (on 1 O) + F (on 1 W). It's to the lowest product found, which is at another bond or site than the path. The path's own is -0.64 eV in r²SCAN+rVV10. r²SCAN+rVV10 chose that product, and in RPBE the record's other one is lower. The lowest product found with no other bond of the gas parted is CH₂F (on 1 O and 1 W) + F (on 1 W).", "r²SCAN+rVV10": -0.99, "HSE06-D3(BJ)": -0.37, "rev-vdW-DF2": -0.67, "RPBE": 0.6, "ωB97M-V": -0.81}, {"member": "bare monoclinic ZrO₂(001)", "note": "Its own record lists a doubt. Its path ends as CH₂F (on 1 O and 1 Zr) + F (on 2 Zr), with the surface's Zr87–O92 formed, and Zr85–O92 parted.", "r²SCAN+rVV10": -3.5, "HSE06-D3(BJ)": -3.4, "rev-vdW-DF2": -3.07, "RPBE": -2.07, "ωB97M-V": -3.59}, {"member": "bare rutile TiO₂(110)", "note": "Its own record lists a doubt. Its path ends as CH₂F (on 1 O and 1 Ti) + F (on 1 Ti).", "r²SCAN+rVV10": -2.02, "HSE06-D3(BJ)": -1.85, "rev-vdW-DF2": -1.77, "RPBE": -0.87, "ωB97M-V": -2.04}, {"member": "bare tetragonal SrTiO₃(001), SrO-ended", "note": "Its own record lists a doubt. Its path ends as CH₂F (on 1 O and 1 Sr) + F (on 2 Sr), with the surface's Ti57–O89 and Sr81–O89 parted.", "r²SCAN+rVV10": -2.37, "HSE06-D3(BJ)": -2.33, "rev-vdW-DF2": -2.27, "RPBE": -2.06, "ωB97M-V": -2.33}, {"member": "bare tetragonal SrTiO₃(001), TiO₂-ended", "note": "Its own record lists a doubt. Its path ends as CH₂F (on 1 O and 1 Ti) + F (on 1 Ti). It's to the lowest product found, which is at another bond or site than the path. The path's own is -2.29 eV in r²SCAN+rVV10. r²SCAN+rVV10 chose that product, and in RPBE the record's other one is lower. The lowest product found with no other bond of the gas parted is another form of CH₂F (on 1 O and 1 Ti) + F (on 1 Ti).", "r²SCAN+rVV10": -2.31, "HSE06-D3(BJ)": -2.25, "rev-vdW-DF2": -2.02, "RPBE": -1.28, "ωB97M-V": -2.38}, {"member": "bare zinc-blende ZnS(110)", "note": "Its path ends as CH₂F (on 1 S) + F (on 1 Zn). It's to the lowest product found, which is at another bond or site than the path. The path's own is +0.06 eV in r²SCAN+rVV10. The lowest product found with no other bond of the gas parted is another form of CH₂F (on 1 S) + F (on 1 Zn).", "r²SCAN+rVV10": -0.14, "HSE06-D3(BJ)": -0.02, "rev-vdW-DF2": -0.07, "RPBE": 0.45, "ωB97M-V": -0.08}], "agreement": {"margin": 0.03, "all methods but RPBE": {"on_each_member's_sign": {"agree": 14, "disagree": 0, "too_close_to_tell": 1}, "on_each_pair's_order": {"agree": 101, "disagree": 1, "too_close_to_tell": 3}}, "all methods": {"on_each_member's_sign": {"agree": 12, "disagree": 3}, "on_each_pair's_order": {"agree": 93, "disagree": 8, "too_close_to_tell": 4}}, "HSE06-D3(BJ) against r²SCAN+rVV10": {"on_each_member's_sign": {"agree": 14, "disagree": 0, "too_close_to_tell": 1}, "on_each_pair's_order": {"agree": 104, "disagree": 0, "too_close_to_tell": 1}, "mean_difference": 0.152, "mean_absolute_difference_as_percent_of_the_mean_size": 6.7, "mean_absolute_difference_in_changes_between_members_as_percent_of_their_mean_size": 9.4}, "rev-vdW-DF2 against r²SCAN+rVV10": {"on_each_member's_sign": {"agree": 15, "disagree": 0}, "on_each_pair's_order": {"agree": 103, "disagree": 0, "too_close_to_tell": 2}, "mean_difference": 0.269, "mean_absolute_difference_as_percent_of_the_mean_size": 11.8, "mean_absolute_difference_in_changes_between_members_as_percent_of_their_mean_size": 10.3}, "ωB97M-V against r²SCAN+rVV10": {"on_each_member's_sign": {"agree": 12, "disagree": 0}, "on_each_pair's_order": {"agree": 64, "disagree": 1, "too_close_to_tell": 1}, "mean_difference": 0.0208, "mean_absolute_difference_as_percent_of_the_mean_size": 2.7, "mean_absolute_difference_in_changes_between_members_as_percent_of_their_mean_size": 7.0}, "RPBE against r²SCAN+rVV10": {"on_each_member's_sign": {"agree": 12, "disagree": 3}, "on_each_pair's_order": {"agree": 95, "disagree": 7, "too_close_to_tell": 3}, "mean_difference": 0.986, "mean_absolute_difference_as_percent_of_the_mean_size": 43.3, "mean_absolute_difference_in_changes_between_members_as_percent_of_their_mean_size": 31.4}}}]}